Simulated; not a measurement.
{"formula": "Mn2FeC", "space_group": "P2_1/c", "property": "orbital make-up of the electronic states", "method": {"name": "r²SCAN, with Löwdin's projections of the states", "program": "our DFT code", "known_error": "In our tests on 61 crystals, our DFT code and VASP agreed within 0.05 eV on a centre and 1 point on a share nine times in ten, but another choice of orbitals often changes a share by 10 to 60% of itself, and typically moves a centre by 0.1 eV, or by 0.3 for an early metal's d and 0.7 for a metal's p."}, "notes": ["Our DFT code projects the states on free atoms' orbitals, made orthogonal by Löwdin's method, and our own script averages over energy, so counts and shares are approximate.", "A shell's centre is the mean energy of the middle 80% of its filled states, over all its element's atoms, and its marks are the means around their 10% and 90% points. Its count includes its share of the bonds, so a formally empty shell has one too.", "Energies are from the Fermi level, and states are counted down to −12 eV, or −17 for C 2p. A shell may have gaps between its marks, so its centre is a mean and needn't be a level. Weight in a distant band can pull a mark far out, and the centre too.", "Densities of states are of both spins, and are converged to about 5%, except beside narrow peaks and in dips. Those at the Fermi level are averaged over about 0.1 eV, so beside a steep edge they take in its tail.", "The rest of the states lies in shells that aren't named, such as most elements' outer s, or in no orbital, as between the atoms. Most metals' empty p shells aren't projected on, so their neighbours' counts and shares take in part of that weight.", "The remaining notes are on the crystal's structure and ground state.", "r²SCAN puts the magnetic metals Cr, Fe and Co too low in energy beside many of their compounds, so one that has been made can seem unstable, most of all where that element is among its competing phases.", "A non-collinear magnetic order, of which none was calculated, may be lower.", "r²SCAN can give a metal moments that are too large, or that the real one lacks, and can choose the wrong order."], "structure": {"cell": {"a": 4.642, "b": 5.137, "c": 8.28, "beta": 123.3}, "sites": [["Mn", "4e", 0.1124, 0.1917, 0.4435], ["Mn", "4e", 0.2535, 0.6733, 0.4207], ["Fe", "4e", 0.431, 0.0465, 0.2541], ["C", "4e", 0.1845, 0.1261, 0.7336]], "relaxed_in": "r²SCAN", "starting_structure": "a calculated one from the Open Quantum Materials Database"}, "values": {"filled_shells": {"Mn 3d": {"electrons_per_atom": 5.6, "centre_eV": -2.98, "lower_mark_eV": -5.3, "upper_mark_eV": -0.8}, "Fe 3d": {"electrons_per_atom": 6.7, "centre_eV": -2.54, "lower_mark_eV": -5.0, "upper_mark_eV": -0.6}, "C 2p": {"electrons_per_atom": 3.6, "centre_eV": -5.15, "lower_mark_eV": -7.0, "upper_mark_eV": -1.8}}, "states_at_the_fermi_level_per_eV_per_atom": 0.49, "mean_states_per_eV_per_atom_in_ranges_from_the_fermi_level": {"−1.5 to 0 eV": 0.78, "−0.3 to 0 eV": 0.68, "0 to 0.3 eV": 0.45, "0 to 1.5 eV": 0.76}, "shares_at_the_fermi_level_percent": {"Mn 3d": 53, "Fe 3d": 31, "C 2p": 7, "the rest": 9}, "states_at_the_fermi_level_per_eV_per_atom_of_its_element": {"Mn 3d": 0.53, "Fe 3d": 0.61, "C 2p": 0.13}}, "ground_state": {"method": "r²SCAN", "program": "our DFT code", "energy_above_hull_meV_per_atom": 121, "magnetic_order": "ferrimagnetic"}, "notes_on_the_results": {"notes": ["Within 1.5 eV of the Fermi level the density of states, per eV and atom and averaged over about 0.1 eV, is highest (0.97) at +0.90 eV. Within 1.5 eV of the Fermi level it is lowest (0.44) at +0.10 eV.", "The remaining notes are on the crystal's structure and ground state.", "The crystal's relaxation began in space group Pnma with 16 atoms in the primitive cell, and didn't keep that symmetry."]}, "run_times": {"this_property": ["Our DFT code, r²SCAN single point with density of states (16 atoms, 280 k-points, 1,820-point k-mesh for the density of states, spin-polarised): 2.0 min on 16 vCPUs (AMD EPYC)."]}}